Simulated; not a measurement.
{"formula": "Br3Cl", "space_group": "P-1", "property": "refractive index and optical absorption", "method": {"name": "r²SCAN+rVV10 by independent particles, moved to HSE06's gap, without excitons, local fields, phonons or spin–orbit coupling", "program": "dft", "known_error": "In our tests on three crystals of molecules or rare-gas atoms the refractive index was 6 to 9% too high, partly because their relaxed cells are denser than the measured ones."}, "notes": ["Local fields, which are strong in a molecule or a molecular ion, would lower the index most along its bonds, and can halve the birefringence.", "The onsets rest on HSE06's gap, which is too narrow in such crystals, and leave out excitons, which lower a real edge and so take back much of that error, or reverse it. In our two tests, that gap lay 0.3 and 0.4 eV above the measured edge of absorption.", "Coordinates of k are in the reciprocal axes of the conventional cell.", "The remaining notes are on the crystal's structure and ground state.", "In a crystal of molecules, the gap in r²SCAN+rVV10 was typically 35 to 45% narrower than by G₀W₀ in our tests."], "caution": "The crystal's structure or ground state is in some doubt; see the notes after the results.", "structure": {"cell": {"a": 5.62, "b": 5.51, "c": 8.558, "alpha": 100.82, "beta": 91.3, "gamma": 101.07}, "sites": [["Br", "2i", 0.1191, 0.2823, 0.2795], ["Br", "2i", 0.2155, 0.3239, 0.5987], ["Br", "2i", 0.3717, -0.0087, 0.2012], ["Cl", "2i", 0.3061, 0.3472, 0.8612]], "relaxed_in": "r²SCAN+rVV10", "starting_structure": "a calculated one from the Open Quantum Materials Database"}, "values": {"refractive_index_at_long_wavelengths": 2.21, "electronic_permittivity": 4.9, "refractive_index_at_589_nm": 2.39, "refractive_index_at_589_nm_by_polarisation": {"at 50° from b": 1.63, "at 47° from c": 2.62, "at 45° from c": 2.75}, "birefringence_at_long_wavelengths": 0.901, "birefringence_at_589_nm": 1.123, "abbe_number": 8.4, "onset_of_direct_absorption_at_1_per_μm_eV": 3.22, "onset_above_band_gap_eV": 0.28, "onset_of_direct_absorption_at_10_per_μm_eV": 3.49, "direct_absorption_at_589_nm_per_μm": 0, "efficiency_of_an_ideal_solar_cell_0.5_μm_thick_by_direct_absorption_percent": 2.6}, "ground_state": {"method": "r²SCAN+rVV10", "program": "dft", "energy_above_hull_meV_per_atom": 20, "magnetic_order": "none"}, "notes_on_the_results": {"notes": ["Every transition is moved up by 0.95 eV, which makes the least direct gap 3.06 eV, as in HSE06. The band gap in HSE06 is 2.94 eV, and without phonons nothing is absorbed between the two.", "The transition across r²SCAN+rVV10's least direct gap, at the zone-boundary point k = (0.5, −0.5, 0.5), is weak: its Kane energy 2|p|²/m is 0.01 eV, as a mean over polarisations. The first transition at that point whose mean Kane energy is 1 eV or more lies 0.67 eV higher.", "Some polarisation reaches 1 per μm at 3.18 eV, and at 3.42 eV all of them do, a spread of 0.25 eV. The first polarisation lies at 15° from c and the last at 41° from b, 88° apart.", "Up to 10 eV, the mean ε₂, smoothed by 0.1 eV, has peaks of 10 at 4.2 eV, 7.1 at 5.7 eV and 2.5 at 8.2 eV.", "Sunlight (AM1.5G) offers 2.2 mA/cm² above the band gap of 2.94 eV, of which a film 500 nm thick on a mirror, with no reflection at its front, absorbs 1.1 by direct transitions. With only the radiative loss of a perfect absorber with that gap, a film's efficiency would be 2.6%.", "The remaining notes are on the crystal's structure and ground state.", "The crystal's relaxation moved far from the starting structure."]}, "run_times": {"this_property": ["HSE06 single point with band energies (8 atoms, 40 k-points, bands at 7 k-points): 15 s on 16 vCPUs (Intel Xeon).", "r²SCAN+rVV10 single point with independent-particle optics (8 atoms, 75 k-points, 73 bands, k·p interpolation between the k-points): 50 s on 4 vCPUs (Intel Xeon).", "r²SCAN+rVV10 single point with independent-particle optics (8 atoms, 75 k-points, 1 k-point for the optics, 17 empty bands): 28 s on 4 vCPUs (Intel Xeon).", "Together these used 9.2 vCPU-minutes."]}}